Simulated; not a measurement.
{"formula": "Ti3PdPt2ZnIn2", "space_group": "Amm2", "property": "orbital make-up of the electronic states", "method": {"name": "r²SCAN, with Löwdin's projections of the states", "program": "our DFT code", "known_error": "In our tests on 61 crystals, our DFT code and VASP agreed within 0.05 eV on a centre and 1 point on a share nine times in ten, but another choice of orbitals often changes a share by 10 to 60% of itself, and typically moves a centre by 0.1 eV, or by 0.3 for an early metal's d and 0.7 for a metal's p."}, "notes": ["Our DFT code projects the states on free atoms' orbitals, made orthogonal by Löwdin's method, and our own script averages over energy, so counts and shares are approximate.", "A shell's centre is the mean energy of the middle 80% of its filled states, over all its element's atoms, and its marks are the means around their 10% and 90% points. Its count includes its share of the bonds, so a formally empty shell has one too.", "In our tests against measurement (in arXiv:1505.05245 and arXiv:2007.11150), r²SCAN put the d states of Zn and Cd 1.6 to 3.2 eV too high.", "Energies are from the Fermi level, and states are counted down to −12 eV, or −17 for Ti 3d, Zn 3d, In 5s and In 5p. A shell may have gaps between its marks, so its centre is a mean and needn't be a level. Weight in a distant band can pull a mark far out, and the centre too.", "Densities of states are of both spins, and are converged to about 5%, except beside narrow peaks and in dips. Those at the Fermi level are averaged over about 0.1 eV, so beside a steep edge they take in its tail.", "The rest of the states lies in shells that aren't named, such as most elements' outer s, or in no orbital, as between the atoms. Most metals' empty p shells aren't projected on, so their neighbours' counts and shares take in part of that weight.", "These states are calculated without spin–orbit coupling, which would split In 5p and Pt 5d.", "The remaining notes are on the crystal's structure and ground state.", "r²SCAN can give a metal moments that are too large, or that the real one lacks, and can choose the wrong order."], "structure": {"cell": {"a": 2.988, "b": 13.078, "c": 7.644}, "sites": [["Ti", "2a", 0, 0, 0], ["Ti", "4d", 0, 0.184, 0.405], ["Pd", "2a", 0, 0, 0.5771], ["Pt", "4e", 0.5, 0.166, 0.1052], ["Zn", "2b", 0.5, 0, 0.3048], ["In", "4e", 0.5, 0.1403, 0.7471]], "relaxed_in": "r²SCAN", "starting_structure": "a calculated one from the Open Quantum Materials Database"}, "values": {"filled_shells": {"Ti 3d": {"electrons_per_atom": 2.9, "centre_eV": -1.88, "lower_mark_eV": -5.1, "upper_mark_eV": -0.3}, "Pd 4d": {"electrons_per_atom": 9.3, "centre_eV": -3.71, "lower_mark_eV": -5.3, "upper_mark_eV": -2.3}, "Pt 5d": {"electrons_per_atom": 8.9, "centre_eV": -3.98, "lower_mark_eV": -5.3, "upper_mark_eV": -2.4}, "Zn 3d": {"electrons_per_atom": 9.9, "centre_eV": -7.36, "lower_mark_eV": -7.5, "upper_mark_eV": -6.7}, "In 5s": {"electrons_per_atom": 1.1, "centre_eV": -6.47, "lower_mark_eV": -9.0, "upper_mark_eV": -2.1}, "In 5p": {"electrons_per_atom": 2.5, "centre_eV": -3.32, "lower_mark_eV": -7.1, "upper_mark_eV": -0.7}}, "states_at_the_fermi_level_per_eV_per_atom": 0.29, "mean_states_per_eV_per_atom_in_ranges_from_the_fermi_level": {"−1.5 to 0 eV": 0.65, "−0.3 to 0 eV": 0.48, "0 to 0.3 eV": 0.3, "0 to 1.5 eV": 0.93}, "shares_at_the_fermi_level_percent": {"Ti 3d": 53, "Pt 5d": 16, "In 5p": 10, "Pd 4d": 7, "In 5s": 1, "the rest": 14}, "states_at_the_fermi_level_per_eV_per_atom_of_its_element": {"Ti 3d": 0.45, "Pd 4d": 0.17, "Pt 5d": 0.2, "Zn 3d": 0.003, "In 5s": 0.016, "In 5p": 0.13}}, "ground_state": {"method": "r²SCAN", "program": "our DFT code", "energy_above_hull_meV_per_atom": 31, "magnetic_order": "antiferromagnetic"}, "notes_on_the_results": {"notes": ["Within 1.5 eV of the Fermi level the density of states, per eV and atom and averaged over about 0.1 eV, is highest (1.68) at the upper end of that range. Within 1.5 eV of the Fermi level it is lowest (0.27) at +0.05 eV."]}, "run_times": {"this_property": ["Our DFT code, r²SCAN single point with density of states (18 atoms, 180 k-points, 990-point k-mesh for the density of states, spin-polarised): 2.6 min on 16 vCPUs (AMD EPYC)."]}}